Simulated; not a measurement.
{"formula": "YHfCo4", "space_group": "F-43m", "property": "magnetocrystalline anisotropy and orbital moments", "method": {"name": "r²SCAN with spin–orbit coupling, by second variation with a local stand-in for r²SCAN's exchange–correlation kernel in the spins' response", "program": "dft", "known_error": "We haven't tested its orbital moments against measurements."}, "notes": ["Orbital moments are means over a site's atoms, within atomic spheres, in second variation, and positive where parallel to the atom's spin.", "The finest k-mesh has 432 points, with 59 empty bands and a smearing of 0.1 eV.", "The remaining notes are on the crystal's structure and ground state.", "r²SCAN puts the magnetic metals Cr, Fe and Co too low in energy beside many of their compounds, so one that has been made can seem unstable, most of all where that element is among its competing phases.", "r²SCAN can give a metal moments that are too large, or that the real one lacks, and can choose the wrong order."], "values": {"anisotropy_constant_MJ_per_m3": null, "spin_magnetisation_T": 0.5, "orbital_moments_μB": {"spins along a": {"Y": -0.01, "Hf": -0.028, "Co": 0.077}}}, "structure": {"cell": {"a": 7.023}, "sites": [["Y", "4a", 0, 0, 0], ["Hf", "4c", 0.25, 0.25, 0.25], ["Co", "16e", 0.6244, 0.6244, 0.6244]], "relaxed_in": "r²SCAN", "starting_structure": "a calculated one from the Alexandria database"}, "ground_state": {"method": "r²SCAN", "program": "dft", "energy_above_hull_meV_per_atom": 98, "magnetic_order": "ferromagnetic"}, "notes_on_the_results": {"notes": ["Spin–orbit coupling is added to the collinear state by second variation. In r²SCAN the spin moments within atomic spheres are Y −0.25, Hf −0.42, Co 1.36 μB.", "The crystal and its order are cubic, so to second order in the coupling no direction is favoured. The fourth-order constant that is left isn't calculated. In a metal it is usually some hundredths of a MJ/m³, but can be much more where an atom has a large orbital moment."]}, "run_times": {"this_property": ["r²SCAN single point with force-theorem magnetic anisotropy (6 atoms, 432 k-points, spin-polarised): 61 s on 4 vCPUs (Intel Xeon)."]}}